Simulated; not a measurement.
{"formula": "B2AsP", "space_group": "P-4m2", "property": "surface energy and band edges", "of": {"face": "(1 1 0)", "termination": "half a plane of B, with AsP at 1.16 Å beneath it as cut"}, "method": {"name": "r²SCAN on a slab, with HSE06 for the band edges that are marked so", "program": "dft", "known_error": "In our tests on ten faces, ionisation energies were on average 0.4 eV off in HSE06 and 0.8 in r²SCAN, and up to 1.1 and 1.7 too low (MgO), and seven faces' affinities 0.3 and 0.4 eV off on average, and up to 0.9 and 1.2; the surface energy is untested."}, "notes": ["The band edges are the crystal's own, and leave out the face's states in the gap.", "The cut leaves half of one plane on each side, and a face that ends in a whole plane can have very different values.", "The cut breaks 9.2 B–As (2.05 Å) and 9.2 B–P (1.98 Å) bonds per nm², for the two new faces together.", "The slab is bare and stoichiometric. A learned potential (PET-OMat) chose its cut and starting positions, from which r²SCAN relaxed it, with its middle held. A reconstruction may have been missed.", "The remaining notes are on the crystal's structure and ground state.", "The gap in r²SCAN is typically 20 to 30% too narrow, by our tests."], "structure": {"cell": {"a": 3.293, "c": 4.661}, "sites": [["B", "2g", 0, 0.5, 0.2624], ["As", "1a", 0, 0, 0], ["P", "1c", 0.5, 0.5, 0.5]], "relaxed_in": "r²SCAN", "starting_structure": "a calculated one from the Alexandria database", "slab": {"atoms": 80, "thickness_A": 23.3, "surface_cell": {"a": 4.66, "b": 9.32, "gamma": 90.0}}}, "values": {"surface_energy_J_per_m2": 1.97, "ionisation_energy_eV": 4.83, "electron_affinity_eV": 3.54, "ionisation_energy_hse06_eV": 4.99, "electron_affinity_hse06_eV": 3.19, "gap_at_face_eV": 0.08, "empty_surface_states_below_conduction_bottom_eV": 1.21, "tensile_surface_stress_averaged_over_directions_N_per_m": 2.1, "outer_atoms_move_out_from_slab_middle_A": {"B": -0.5}}, "ground_state": {"method": "r²SCAN", "program": "dft", "energy_above_hull_meV_per_atom": 29, "magnetic_order": "none"}, "notes_on_the_results": {"notes": ["Relaxing forms new B–B bonds of 1.72 Å."]}, "run_times": {"this_property": ["The learned potential PET-OMat, first guess at the structure, which DFT may not use (4 atoms): 6 s on 4 vCPUs (AMD EPYC).", "The learned potential PET-OMat, screening and relaxations of candidate slabs, 4 runs (at most 128 atoms): from 38 s (1 face) to 3.7 min (12 faces) on 16 vCPUs (AMD EPYC), summing to 6.3 min.", "r²SCAN single point, 15 runs: from 8 s (20 atoms, 63 k-points, cell with vacuum) to 97 s (64 atoms, 85 k-points, cell with vacuum) on 16 vCPUs, summing to 7.5 min.", "r²SCAN single point, 15 runs: from 4 s (4 atoms, 280 k-points) to 29 s (8 atoms, 2,125 k-points) on 4 vCPUs (AMD EPYC), summing to 3.1 min.", "r²SCAN relaxation in a fixed cell, 5 runs (cell with vacuum): from 7 s (20 atoms, 20 k-points, 5 steps) to 32 s (80 atoms, 15 k-points, 4 steps) on 16 vCPUs, summing to 92 s.", "r²SCAN relaxation in a fixed cell (24 atoms, 16 k-points, cell with vacuum, 6 steps): 18 s on 4 vCPUs (AMD EPYC).", "r²SCAN single point with band energies, 2 runs (cell with vacuum): 18 s (28 atoms, 63 k-points, bands at 37 k-points) and 56 s (80 atoms, 28 k-points, bands at 18 k-points) on 16 vCPUs (AMD EPYC).", "r²SCAN single point with band energies, 2 runs (4 atoms, bands at 1 k-point): 3 s (256 k-points) and 3 s (245 k-points) on 4 vCPUs (AMD EPYC).", "HSE06 single point with band energies (4 atoms, 256 k-points, bands at 3 k-points): 9 s on 16 vCPUs (AMD EPYC).", "HSE06 single point, 3 runs (cell with vacuum): from 16 s (20 atoms, 20 k-points) to 68 s (56 atoms, 8 k-points) on 16 vCPUs (AMD EPYC), summing to 1.8 min.", "Together these used 5.2 vCPU-hours.", "These runs were for 7 cuts of its faces together."]}}